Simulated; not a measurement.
{"formula": "AgV2Cl8", "space_group": "C2/m", "property": "relaxed structure and formation energy", "method": {"name": "r²SCAN+U+rVV10 (U = 1 eV on V)", "program": "dft", "known_error": "On oxides and halides with a U in our tests, it missed measured formation enthalpies by 0.03 eV per atom and volumes by 2% on average. Its competing phases and elements may have used any of our builds. Put on one zero, their energies agreed within 0.13 meV per atom in nine of ten, but about one magnetic run in fifty ended in another state."}, "notes": ["A learned potential took the relaxation's first steps, and DFT finished it. No distortion of lower symmetry was looked for, except any that an order of spins or orbitals brings, so the crystal may be unstable against one.", "The hull is built from a list of measured and predicted phases of these elements, in the same method. Most of those were relaxed by a learned potential and then loosely by DFT, which in a few left the potential's cell as it was.", "The energies of the metals with a U, and of O₂, F₂ and Cl₂, each have a shift that is fitted to measured formation enthalpies.", "The states at the Fermi level are averaged over about 0.1 eV.", "A label such as Cl1 counts that element's sites, in the structure's order.", "The formation energy is relative to fcc Ag, V's fitted energy and Cl₂'s fitted energy.", "Our list of phases has no other structure of this formula, so none was compared.", "r²SCAN+U+rVV10 can choose the wrong magnetic order, or give one to a crystal that really has none."], "caution": "Some of these results are doubtful; see the notes after them.", "values": {"formation_energy_eV_per_atom": -1.12, "energy_above_hull_meV_per_atom": 108, "band_gap_eV": 0.0, "states_at_fermi_level_per_eV_per_atom": 0.32, "unenhanced_sommerfeld_coefficient_mJ_per_K2_per_mol_of_atoms": 0.76, "density_g_per_cm3": 2.77, "volume_Å3_per_atom": 26.88, "magnetic_order": "ferromagnetic", "kind_of_order_is_decided_in_this_method": false, "net_moment_μB_per_formula_unit": 3.0, "dimensions_of_bonding": 1, "is_polar": false, "nearest_neighbours_Å": {"V–Cl": 2.16, "Ag–Cl": 2.59}, "neighbours": {"Ag": "6 Cl (2 at 2.59 and 4 at 2.77 Å) [AgCl₆ octahedron, angles 78 to 102°]", "V": "4 Cl (1 at 2.16, 2 at 2.20 and 1 at 2.21 Å) [VCl₄ tetrahedron, angles 105 to 113°]", "Cl1": "1 V at 2.21 Å and 1 Ag at 2.59 Å (V–Cl–Ag 128°)", "Cl2": "1 V at 2.16 Å", "Cl3": "1 V at 2.20 Å and 1 Ag at 2.77 Å (V–Cl–Ag 88°)"}, "shortest_distances_of_other_pairs_Å": {"Ag–V": 3.47}, "lowest_mixture_of_other_formulas": [{"formula": "VCl3", "space_group": "P-1", "share_of_atoms": 0.606, "formation_energy_eV_per_atom": -1.498, "structure_is_from": "the Materials Project"}, {"formula": "Ag3Cl5", "space_group": "C2/m", "share_of_atoms": 0.242, "formation_energy_eV_per_atom": -0.551, "structure_is_by_analogy": true}, {"formula": "VCl4", "space_group": "P2/m", "share_of_atoms": 0.151, "formation_energy_eV_per_atom": -1.225, "structure_is_by_analogy": true}], "energy_above_that_mixture_meV_per_atom": 108}, "structure": {"cell": {"a": 12.707, "b": 7.561, "c": 6.227, "beta": 98.73}, "sites": [["Ag", "2a", 0, 0, 0], ["V", "4i", 0.1838, 0, 0.6416], ["Cl", "4i", 0.1719, 0, 0.2838], ["Cl", "4i", 0.3527, 0, 0.7611], ["Cl", "8j", 0.1001, 0.2302, 0.7508]], "relaxed_in": "r²SCAN+U+rVV10 (U = 1 eV on V)", "before_relaxation": {"source": "a calculated one from the Alexandria database", "space_group": "C2/m", "cell": {"a": 11.415, "b": 10.284, "c": 6.299, "beta": 93.03}, "sites": [["Ag", "2a", 0, 0, 0], ["V", "4i", 0.2124, 0, 0.6307], ["Cl", "4i", 0.2, 0, 0.2819], ["Cl", "4i", 0.3931, 0, 0.7492], ["Cl", "8j", 0.1195, 0.1714, 0.7496]]}}, "notes_on_the_results": {"notes": ["The crystal's relaxation moved far from the starting structure.", "Through its 6 Cl, Ag shares edges with 2 V, and corners with 2 V. Through its 4 Cl, V shares an edge with 1 Ag, and a corner with 1 Ag.", "The strongest bonds, judged by their lengths, form chains, and the shortest contact between those is Cl–Cl at 3.58 Å.", "The magnetic order is undecided, since the lowest states are too close to rank with confidence.", "Occupations of the d shells' natural orbitals, out of 1 for each spin, with U = 1 eV on V: V, majority 0.99, 0.72, 0.30, 0.29, 0.24 and minority 0.23 × 2, 0.20, 0.12, 0.11.", "The electrons with a U may settle in several states, and this is the lowest that a search found in this cell.", "Its Fermi level lies about 0.5 eV below a gap of about 1.2 eV, with 1 hole between them for every 11 atoms.", "The crystal comes out as a metal with its U, which suits insulators: a U favours moments, and an order of charges or orbitals that would open a gap can be missed."]}, "run_times": {"relaxation_and_ground_state": ["The learned potential PET-OMat, first guess at the structure, which DFT may not use (11 atoms): 7 s on 4 vCPUs (Intel Xeon).", "r²SCAN+U+rVV10 single point, 5 runs (11 atoms): from 12 s (24 k-points, spin-polarised, light settings) to 34 s (30 k-points, spin-polarised) on 4 vCPUs (Intel Xeon), summing to 1.7 min.", "r²SCAN+U+rVV10 single point, 21 runs (spin-polarised, light settings): from 9 s (11 atoms, 105 k-points) to 87 s (44 atoms, 48 k-points) on 16 vCPUs (Intel Xeon), summing to 6.9 min.", "r²SCAN+U+rVV10 search for the lowest filling of the orbitals, 2 runs (11 atoms, 8 k-points, spin-polarised, light settings): 27 s to 8.2 min each on 4 vCPUs (Intel Xeon).", "r²SCAN+U+rVV10 relaxation, 4 runs (spin-polarised): from 22 s (11 atoms, 126 k-points, 2 steps) to 2.2 min (22 atoms, 144 k-points, 6 steps) on 16 vCPUs (Intel Xeon), summing to 4.7 min.", "r²SCAN+U+rVV10 single point with band energies, 2 runs (11 atoms, 288 k-points, spin-polarised): 51 s (bands at 216 k-points) and 72 s (bands at 30 k-points) on 16 vCPUs (Intel Xeon).", "Together these used 4.4 vCPU-hours."]}}